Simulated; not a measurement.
{"formula": "Sc8Sn", "space_group": "I4/mmm", "property": "Mössbauer parameters", "of": {"nucleus": "119Sn"}, "method": {"name": "r²SCAN", "program": "dft", "known_error": "In our tests its isomer shifts missed 27 measured ones by 0.12 mm/s on average, and its splittings were typically a quarter off, and too large for tin(II)."}, "notes": ["The parameters are for atoms at rest. Velocities are for the γ ray of 23.87 keV. The splitting has the sign of eQVzz, for the excited level's tabulated quadrupole moment Q of −132 mb (Stone, IAEA, INDC(NDS)-0833, 2021).", "The hyperfine field rests on the calculated magnetic order, leaves out its orbital and dipolar parts, and isn't given as a value. At Sb in Pd₂MnSb it was 15% too large (Phys. Rev. C 13, OSTI 7362589).", "The isomer shift is against CaSnO₃ or SnO₂, from the density at the nucleus by a straight line that is fitted to the measured shifts of 27 sites. How well it ranks similar crystals hasn't been tested.", "Spin–orbit coupling is left out, which can move the gradients at and beside Sn. In our tests it moved some heavy elements' by next to nothing, and Bi's in Bi₂Se₃ by over half.", "The gradients are those of the magnetic state, whose order, uneven filling of the orbitals or slight distortion can give a site a gradient or an asymmetry that the structure's symmetry forbids.", "The remaining notes are on the crystal's structure and ground state.", "r²SCAN can give a metal moments that are too large, or that the real one lacks, and can choose the wrong order."], "caution": "The crystal's structure or ground state is in some doubt; see the notes after the results.", "values": {"sites": {"Sn": {"isomer_shift_mm_per_s": 1.6, "quadrupole_splitting_mm_per_s": 0.38, "Vzz_1e21_V_per_m2": -4.61, "asymmetry": 0, "Vzz_axis": "along c", "contact_hyperfine_field_T": null}}}, "structure": {"cell": {"a": 9.857, "c": 4.488}, "sites": [["Sc", "8h", 0.3401, 0.3401, 0], ["Sc", "8i", 0.329, 0, 0], ["Sn", "2a", 0, 0, 0]], "relaxed_in": "r²SCAN", "starting_structure": "a calculated one from the Alexandria database"}, "ground_state": {"method": "r²SCAN", "program": "dft", "energy_above_hull_meV_per_atom": 66, "magnetic_order": "antiferromagnetic", "kind_of_order_is_decided_in_this_method": false}, "notes_on_the_results": {"notes": ["At Sn the calculation gives a contact hyperfine field of size 21.0 T.", "By Löwdin's projections, Sn's valence shell holds 1.43 s and 3.59 p electrons, of which the p orbital along the axis of Vzz holds 1.23 electrons, and the two across it 1.18 each on average. These counts move charge from anions to cations, so they compare only between sites with like neighbours, and to about 0.03 electron. In our tests an imbalance of under 0.2 electron followed the gradient poorly. In a few test crystals an s electron was worth about +3.6 mm/s of shift, and a p electron −0.4.", "The remaining notes are on the crystal's structure and ground state.", "The magnetic order is undecided, since the lowest states are too close to rank with confidence."]}, "run_times": {"this_property": ["r²SCAN single point with electric field gradients, 2 runs (18 atoms, spin-polarised): 34 s (275 k-points) and 51 s (448 k-points) on 16 vCPUs (AMD EPYC).", "r²SCAN single point (18 atoms, 324 k-points, spin-polarised): 58 s on 16 vCPUs (AMD EPYC).", "Together these used 38 vCPU-minutes."]}}